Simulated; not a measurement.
{"formula": "Ag3VO4", "space_group": "Pmn2_1", "property": "relaxed structure and formation energy", "method": {"name": "r²SCAN", "program": "dft", "known_error": "On oxides and halides in our tests, it missed measured formation enthalpies by 0.07 eV per atom and volumes by 1% on average. Its competing phases and elements may have used any of our builds. Put on one zero, their energies agreed within 0.13 meV per atom in nine of ten, but about one magnetic run in fifty ended in another state."}, "notes": ["A learned potential took the relaxation's first steps, and DFT finished it. No distortion of lower symmetry was looked for, except any that an order of spins or orbitals brings, so the crystal may be unstable against one.", "The hull is built from a list of measured and predicted phases of these elements, in the same method. Most of those were relaxed by a learned potential and then loosely by DFT, which in a few left the potential's cell as it was.", "In our tests the cohesive energies of 22 transition metals missed by 0.4 eV per atom on average, and a compound carries its elements' errors in proportion.", "A label such as Ag1 counts that element's sites, in the structure's order.", "The formation energy is relative to fcc Ag, bcc V and O₂ molecules.", "r²SCAN puts Cu's and Ag's filled d levels too high, so such a compound's gap is typically 0.8 to 1.5 eV too narrow, and can close."], "structure": {"cell": {"a": 6.815, "b": 5.54, "c": 6.216}, "sites": [["Ag", "2a", 0, 0.1823, 0], ["Ag", "4b", 0.2081, 0.7013, 0.0076], ["V", "2a", 0, 0.8273, 0.5543], ["O", "2a", 0, 0.1245, 0.6394], ["O", "2a", 0, 0.8218, 0.2812], ["O", "4b", 0.21, 0.6838, 0.6485]], "relaxed_in": "r²SCAN", "before_relaxation": {"source": "a calculated one from the Alexandria database", "space_group": "Pmn2_1", "cell": {"a": 6.864, "b": 5.757, "c": 6.289}, "sites": [["Ag", "2a", 0, 0.1663, 0], ["Ag", "4b", 0.2106, 0.6984, 0.0072], ["V", "2a", 0, 0.8242, 0.555], ["O", "2a", 0, 0.1168, 0.6394], ["O", "2a", 0, 0.8185, 0.2797], ["O", "4b", 0.213, 0.6813, 0.6475]]}}, "values": {"formation_energy_eV_per_atom": -1.242, "energy_above_hull_meV_per_atom": 21, "cohesive_energy_eV_per_atom": 4.32, "band_gap_eV": 1.09, "gap_is_direct": false, "least_direct_gap_eV": 1.13, "density_g_per_cm3": 6.21, "volume_Å3_per_atom": 14.67, "magnetic_order": "none", "dimensions_of_bonding": 3, "is_polar": true, "nearest_neighbours_Å": {"V–O": 1.7, "Ag–O": 2.23}, "neighbours": {"Ag1": "4 O (1 at 2.26, 2 at 2.30 and 1 at 2.65 Å) and 2 Ag at 3.02 Å [AgO₄, with angles of 89, 116, 118 and 123°]", "Ag2": "4 O at 2.23 to 2.37 Å and 2 Ag at 2.84 and 3.02 Å [AgO₄, with angles of 92 to 139°]", "V": "4 O (1 at 1.70, 1 at 1.73 and 2 at 1.74 Å) [VO₄ tetrahedron]", "O1": "1 V at 1.73 Å and 3 Ag (1 at 2.26 and 2 at 2.36 Å)", "O2": "1 V at 1.70 Å and 3 Ag (2 at 2.31 and 1 at 2.65 Å)", "O3": "1 V at 1.74 Å and 3 Ag (1 at 2.23, 1 at 2.30 and 1 at 2.37 Å)"}, "shortest_distances_of_other_pairs_Å": {"Ag–V": 3.23}, "lowest_mixture_of_other_formulas": [{"formula": "AgVO3", "space_group": "Cm", "share_of_atoms": 0.625, "formation_energy_eV_per_atom": -1.854, "structure_is_from": "the Materials Project"}, {"formula": "Ag2O", "space_group": "Pn-3m", "share_of_atoms": 0.375, "formation_energy_eV_per_atom": -0.148, "structure_is_from": "the Materials Project"}], "energy_above_that_mixture_meV_per_atom": -28}, "measured": ["Measured on VAg3O4 (C2/c): volume 14.55 Å³/atom (153 K, diffraction).", "Measured on VAg3O4 (C2/c): volume 14.58 Å³/atom (100 K, diffraction)."], "notes_on_the_results": {"notes": ["Through its 4 O, each Ag shares corners with 8 Ag (Ag–O–Ag 75 to 115°) and 4 V. Through its 4 O, V shares corners with 12 Ag.", "The crystal lies 21 meV per atom above another structure of this formula, a measured one (COD 4001677) in space group C2/c. That structure has a formation energy of −1.264 eV per atom and 14.4 Å³ per atom, and is listed with 16 atoms in its primitive cell. On its own mesh of k-points, that structure's gap is 1.2 eV in r²SCAN.", "No lower state came from starting with parallel or opposed spins.", "The band gap is indirect, from a point near k = (0.42, 0.5, 0) to Γ. The least direct gap lies at Γ. Here k is in the reciprocal axes of the conventional cell."]}, "run_times": {"relaxation_and_ground_state": ["The learned potential PET-OMat, first guess at the structure, which DFT may not use (16 atoms): 8 s on 4 vCPUs (Intel Xeon).", "r²SCAN single point, 4 runs (16 atoms): from 9 s (36 k-points, light settings) to 28 s (48 k-points, spin-polarised) on 4 vCPUs (AMD EPYC), summing to 89 s.", "r²SCAN relaxation (16 atoms, 48 k-points, 8 steps): 32 s on 4 vCPUs (AMD EPYC).", "r²SCAN single point with band energies (16 atoms, 48 k-points, bands at 73 k-points): 13 s on 16 vCPUs (AMD EPYC).", "r²SCAN single point with band energies, 2 runs (16 atoms, 48 k-points): 14 s (bands at 8 k-points) and 17 s (bands at 7 k-points) on 4 vCPUs (AMD EPYC).", "Together these used 14 vCPU-minutes."]}}